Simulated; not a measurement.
{"formula": "PdCuGa", "space_group": "C2/m", "property": "electric field gradients and quadrupole couplings", "method": {"name": "r²SCAN", "program": "our DFT code", "known_error": "In our tests on 74 crystals, 83 quadrupole couplings of various elements lay typically 10% from the measured ones, and within 25% four times in five, though small ones can be far off."}, "notes": ["The gradients are for atoms at rest. Vzz is the tensor's principal value of largest size. A coupling is the size of eQVzz/h, for the isotope's tabulated quadrupole moment Q (Stone, IAEA, INDC(NDS)-0833, 2021).", "The gradient at Pd is what is left of large parts that cancel. In our repeats of gradients over 0.3 × 10²¹ V/m² that passed our other checks, our DFT code's and VASP's sizes differed by over a quarter at 3 of 36 sites of Pd and 12 of 55 of Pt."], "caution": "Some of these results are doubtful; see the notes after them.", "structure": {"cell": {"a": 8.641, "b": 4.279, "c": 5.121, "beta": 120.38}, "sites": [["Pd", "4i", 0.1748, 0, 0.2657], ["Cu", "4i", 0.5121, 0, 0.7613], ["Ga", "4i", 0.1686, 0, 0.7597]], "relaxed_in": "r²SCAN", "starting_structure": "a calculated one from the Alexandria database"}, "values": {"sites": {"Pd": {"Vzz_1e21_V_per_m2": -3.96, "asymmetry": 0.79, "isotope": "105Pd", "quadrupole_coupling_size_MHz": 63.1, "highest_NQR_line_MHz": 17.3}, "Cu": {"Vzz_1e21_V_per_m2": -1.73, "asymmetry": 0.1, "Vzz_axis": "along a (towards a neighbouring Pd)", "isotope": "63Cu", "quadrupole_coupling_size_MHz": 9.21, "highest_NQR_line_MHz": 4.61}, "Ga": {"Vzz_1e21_V_per_m2": 5.78, "asymmetry": 0.49, "isotope": "69Ga", "quadrupole_coupling_size_MHz": 23.9, "highest_NQR_line_MHz": 12.4}}}, "ground_state": {"method": "r²SCAN", "program": "our DFT code", "energy_above_hull_meV_per_atom": 87, "magnetic_order": "none"}, "notes_on_the_results": {"notes": ["By Löwdin's projections, Cu's d orbitals hold 9.76 electrons, and dxy + dx²−y² − (dxz + dyz)/2 − dz² is 0.00, with z along the axis of Vzz. These counts move charge from anions to cations, so they compare only between sites with like neighbours, and to about 0.03 electron. A positive imbalance makes Vzz more positive, but uneven p orbitals, which aren't counted, often outweigh it.", "At Pd and Ga, a coarser mesh of k-points may change the gradient by up to a quarter, or by 0.04 × 10²¹ V/m² where it is small.", "The remaining notes are on the crystal's structure and ground state.", "The crystal's relaxation moved far from the starting structure."]}, "run_times": {"this_property": ["Our DFT code, r²SCAN single point with electric field gradients, 2 runs (6 atoms): 33 s (2,496 k-points) and 47 s (4,800 k-points) on 16 vCPUs (Intel Xeon).", "Our DFT code, r²SCAN single point (6 atoms, 1,152 k-points): 80 s on 4 vCPUs (Intel Xeon).", "Together these used 27 vCPU-minutes."]}}